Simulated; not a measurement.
{"formula": "Mg14ZnVO16", "space_group": "Pmmm", "property": "altermagnetism and spin splitting", "method": {"name": "r²SCAN+U (U = 1 eV on V)", "program": "dft", "known_error": "Its classing of a given order agreed with a second analysis for all 137 antiferromagnets in our tests, so it is as sure as the calculated order and structure."}, "notes": ["The remaining notes are on the crystal's structure and ground state.", "In our tests on oxides, the gap in r²SCAN with a U missed measured ones by 0.5 eV on average, and was about as often too wide as too narrow.", "r²SCAN+U can choose the wrong magnetic order, or give one to a crystal that really has none."], "structure": {"cell": {"a": 4.219, "b": 8.438, "c": 8.438}, "sites": [["Mg", "1a", 0, 0, 0], ["Mg", "1c", 0, 0, 0.5], ["Mg", "2o", 0.5, 0.25, 0], ["Mg", "2p", 0.5, 0.2492, 0.5], ["Mg", "2s", 0.5, 0, 0.2499], ["Mg", "2t", 0.5, 0.5, 0.2489], ["Mg", "4u", 0, 0.2496, 0.2494], ["Zn", "1e", 0, 0.5, 0], ["V", "1g", 0, 0.5, 0.5], ["O", "1b", 0.5, 0, 0], ["O", "1d", 0.5, 0, 0.5], ["O", "1f", 0.5, 0.5, 0], ["O", "1h", 0.5, 0.5, 0.5], ["O", "2m", 0, 0.2461, 0], ["O", "2n", 0, 0.2451, 0.5], ["O", "2q", 0, 0, 0.2498], ["O", "2r", 0, 0.5, 0.2473], ["O", "4v", 0.5, 0.2507, 0.25]], "relaxed_in": "r²SCAN+U (U = 1 eV on V)", "starting_structure": "a calculated one from the Materials Project"}, "values": {"is_altermagnet": false, "largest_spin_moment_within_a_sphere_μB": 2.19}, "ground_state": {"method": "r²SCAN+U", "program": "dft", "energy_above_hull_meV_per_atom": 26, "magnetic_order": "antiferromagnetic"}, "notes_on_the_results": {"notes": ["In the calculated order, spins are opposed in all of the V–V pairs at 4.22 Å. The real crystal's pattern can be another.", "It isn't an altermagnet, since a translation takes one spin's atoms to the other's, which makes the two spins' bands the same at every k-point. None of the orders that were searched is one."]}}